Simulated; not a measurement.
{"formula": "Rh2SnSb", "space_group": "P2_1/m", "property": "plasma frequency and Fermi velocity", "method": {"name": "r²SCAN", "program": "The DFT code and BoltzTraP2 26.3.1", "known_error": "In our tests on 28 metals, its plasma frequencies missed the measured ones by 13% in the median and were mostly too high, most of all in the magnets Fe and FeSn, at 1.7 and 2.6 times the measured."}, "notes": ["BoltzTraP2 interpolated the bands from 371 irreducible k-points. The sums over the Fermi surface are at 300 K, without spin–orbit coupling. The plasma frequency is Drude's, unscreened. All electrons are taken to have one mean free path λ, which isn't calculated. Correlations that make electrons heavier are left out."], "values": {"plasma_frequency_eV": 3.59, "rms_fermi_velocity_1e5_m_per_s": 7.15, "resistivity_times_mean_free_path_1e-16_ohm_m2": 28.2, "lowest_plasma_frequency_eV": 2.55, "highest_plasma_frequency_eV": 4.86, "resistivity_times_mean_free_path_along_best_axis_1e-16_ohm_m2": 15.8, "resistivity_times_mean_free_path_along_worst_axis_1e-16_ohm_m2": 57.9}, "structure": {"cell": {"a": 5.831, "b": 3.877, "c": 6.564, "beta": 90.02}, "sites": [["Rh", "2e", 0.0049, 0.25, 0.2896], ["Rh", "2e", 0.5069, 0.25, 0.1985], ["Sn", "2e", 0.6962, 0.25, 0.5841], ["Sb", "2e", 0.2015, 0.25, 0.9115]], "relaxed_in": "r²SCAN", "starting_structure": "a calculated one from the Open Quantum Materials Database"}, "ground_state": {"method": "r²SCAN", "program": "dft", "energy_above_hull_meV_per_atom": 0, "magnetic_order": "none"}, "notes_on_the_results": {"notes": ["The plasma frequency is 4.86 eV along b, 2.93 at 4° from the normal to the ab plane and 2.55 at 4° from a, with a root mean square of 3.59. On their own k-mesh, these sums have 0.18 states per eV and atom at the Fermi level.", "The resistivity times λ is 15.8 × 10⁻¹⁶ Ω m² along b, 38.9 along c and 57.9 along a, with a harmonic mean of 28.2."]}, "run_times": {"this_property": ["r²SCAN single point with band energies, 3 runs (8 atoms, 288 k-points): from 9 s (bands at 140 k-points) to 12 s (bands at 320 k-points) on 16 vCPUs (AMD EPYC), summing to 33 s.", "BoltzTraP2, band interpolation and Boltzmann transport, 2 runs (8 atoms, 6 bands): 4 s (140 irreducible k-points) and 4 s (371 irreducible k-points) on 4 vCPUs (AMD EPYC).", "Together these used 9.3 vCPU-minutes."]}}